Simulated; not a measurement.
{"formula": "Sr2InTaO6", "space_group": "C2/m", "property": "orbital make-up of the electronic states", "method": {"name": "r²SCAN, with Löwdin's projections of the states", "program": "our DFT code", "known_error": "In our tests on 61 crystals, our DFT code and VASP agreed within 0.05 eV on a centre and 1 point on a share nine times in ten, but another choice of orbitals often changes a share by 10 to 60% of itself, and typically moves a centre by 0.1 eV, or by 0.3 for an early metal's d and 0.7 for a metal's p."}, "notes": ["Our DFT code projects the states on free atoms' orbitals, made orthogonal by Löwdin's method, and our own script averages over energy, so counts and shares are approximate.", "A shell's centre is the mean energy of the middle 80% of its filled states, over all its element's atoms, and its marks are the means around their 10% and 90% points. Its count includes its share of the bonds, so a formally empty shell has one too.", "What a shell has below the lowest energy that is counted, as in the 2s bands of N, O and F, is left out, so its count can be short.", "Energies are from the valence-band top, and states are counted down to −12 eV, or −17 for In 5s. A shell may have gaps between its marks, so its centre is a mean and needn't be a level. Weight in a distant band can pull a mark far out, and the centre too.", "The shares of the highest filled and the lowest empty state are means over any states that are degenerate with them. Those within 0.3 eV can differ, since a flatter band nearby can outweigh that state.", "The rest of the states lies in shells that aren't named, such as most elements' outer s, or in no orbital, as between the atoms. Most metals' empty p shells aren't projected on, so their neighbours' counts and shares take in part of that weight.", "The empty d shell of Sr is projected on for the shares, and not for the counts.", "The d shell of Sr is wide enough to take in part of the neighbours' states, so its weight in the filled states can be too high.", "These states are calculated without spin–orbit coupling, which would split In 5p and Ta 5d.", "The remaining notes are on the crystal's structure and ground state.", "In a wide-gap oxide of Ti, V, Nb, Ta, Mo or W, the gap in r²SCAN is typically 0 to 15% below the measured edge of absorption, by our tests."], "structure": {"cell": {"a": 9.922, "b": 5.746, "c": 5.784, "beta": 125.37}, "sites": [["Sr", "4i", 0.2495, 0, 0.7411], ["In", "2a", 0, 0, 0], ["Ta", "2d", 0, 0.5, 0.5], ["O", "4i", 0.261, 0, 0.1849], ["O", "8j", 0.0415, 0.2585, 0.3029]], "relaxed_in": "r²SCAN", "starting_structure": "a calculated one from the Materials Project"}, "values": {"filled_shells": {"In 5s": {"electrons_per_atom": 0.5, "centre_eV": -5.19, "lower_mark_eV": -5.6, "upper_mark_eV": -3.2}, "In 5p": {"electrons_per_atom": 0.7, "centre_eV": -3.19, "lower_mark_eV": -4.2, "upper_mark_eV": -1.2}, "Ta 5d": {"electrons_per_atom": 2.4, "centre_eV": -3.22, "lower_mark_eV": -4.4, "upper_mark_eV": -2.2}, "O 2p": {"electrons_per_atom": 5.1, "centre_eV": -1.69, "lower_mark_eV": -3.9, "upper_mark_eV": -0.3}}, "shares_within_0.3_eV_of_the_valence_band_top_percent": {"O 2p": 95, "Sr 4d": 2, "the rest": 3}, "shares_within_0.3_eV_of_the_conduction_band_bottom_percent": {"Ta 5d": 51, "In 5s": 24, "O 2p": 12, "Sr 4d": 2, "In 5p": 1, "the rest": 10}, "shares_of_the_highest_filled_state_percent": {"O 2p": 96, "Sr 4d": 3, "the rest": 1}, "shares_of_the_lowest_empty_state_percent": {"Ta 5d": 48, "In 5s": 30, "O 2p": 8, "Sr 4d": 1, "the rest": 12}}, "ground_state": {"method": "r²SCAN", "program": "our DFT code", "energy_above_hull_meV_per_atom": 0, "magnetic_order": "none"}, "run_times": {"this_property": ["Our DFT code, r²SCAN single point with density of states, 2 runs (10 atoms, 6×6×6 k-mesh, 14×14×14 k-mesh for the density of states): 24 to 28 s each on 16 vCPUs.", "Of these, the runs added for the analysis of the shells used 6.4 vCPU-minutes.", "Of these, the runs added for the analysis of the band edges used 7.5 vCPU-minutes."]}}